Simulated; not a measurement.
{"formula": "MgZnO2", "space_group": "Pmc2_1", "property": "a dopant's or impurity's charge states, levels and formation energy", "of": {"defect": "Ni on Zn's site"}, "series": ["Guests on Zn's site in MgZnO2 (Pmc2_1)", "Ni on Zn's site in different crystals"], "results": {"r²SCAN": {"method": {"name": "r²SCAN supercell at one k-point, searched from several starting structures in PBEsol, corrected for its size, and set against HSE06's band edges, with the energies of the states that are stable or nearly so from a larger supercell of 160 atoms", "program": "VASP 6.6.1 for the supercells and the alignment of the band edges, and our DFT code for the host's permittivities, gap in HSE06 and competing phases, with our own scripts for the search, the relaxations and the size correction", "known_error": "As it's run here, against 45 measured levels of 3d metals on a site (19 in Si or Ge), this method was 0.21 eV off on average, or 17% of the gap (101% at worst), and mostly too high, where guessing mid-gap is 24% off. Any that it didn't find in the gap (8) count as at its edge. That missed our pass mark, since it often mistook the change from one guest to another. As it's run here, 30 levels of 3d metals were 0.19 eV from measured ones on average, or 22% of their mean depth, and mostly too high. Any that it didn't find in the gap (1) count as at its edge. The tests of the method as it's run here weren't blind: the calculation, and our rules for which values count, were refined after results on those cases had been seen, though nothing was fitted to them. With earlier builds and no larger supercell, a blind test passed our mark on 28 levels of Ti to Cu, nearly all in tetrahedral semiconductors, whose depths were 0.18 eV from measured ones on average (21% of the mean depth), though both in gaps of over 3.5 eV were 0.8 eV too high. Formation energies were checked only for 8 interstitial 3d metals in Si, and were 0.43 eV (16%) from measured ones on average, and mostly too low.", "formation_energies": "They are VASP's, all lowered by 0.04 eV, which is our DFT code's difference from it on single points at a charge of 0, each with its own elements. That is because VASP's PAW files here are lighter."}, "values": {"host_band_gap_in_HSE06_eV": 3.87, "stable_charges": [1, 0], "further_charges_may_be_stable": true, "transition_levels": [{"charges": "+1/0", "above_valence_band_eV": 1.79, "below_conduction_band_eV": 2.08}], "formation_energy_with_fermi_level_at_valence_band_top_eV": {"+1": -0.88, "0": 0.91, "-1": 5.43}, "formation_energy_with_fermi_level_in_mid_gap_eV": 0.91, "growth_for_these_energies": {"favours_the_defect": "most", "chemical_potentials_from_elements_at_0_K_eV": {"Ni": 0.0, "Zn": -0.75}, "in_equilibrium_with": ["the phases into which the crystal would decompose, in its place", "solid ZnO from the Materials Project", "solid Mg₃NiO₄ from the Materials Project", "solid MgO from the Materials Project"]}, "unpaired_electrons": {"+1": 3, "0": 2}, "capture_of_a_carrier": {"charge_before": 1, "captures": "electron", "zero_phonon_line_eV": 2.08, "relaxation_energy_eV": 0.95, "mean_phonon_energy_meV": 66, "huang_rhys_factor": 14.3, "classical_barrier_to_nonradiative_capture_eV": 0.34, "emission_peak_if_radiative_eV": 1.13, "emission_width_at_300_K_eV": 0.64}}, "bader_charges": {"method": "Bader's partition of r²SCAN's density in our DFT code, on VASP's structures and spins, in units of e. They are usually much smaller than formal charges.", "by_the_cell's_charge": {"+1": {"guest": 1.47, "atom_that_it_replaces": 1.27, "nearest_neighbours": [{"element": "O", "count": 4, "mean_charge": -1.39, "in_the_perfect_crystal": -1.5}]}, "0": {"guest": 1.22, "atom_that_it_replaces": 1.27, "nearest_neighbours": [{"element": "O", "count": 4, "mean_charge": -1.49, "in_the_perfect_crystal": -1.5}]}}}, "second_code": {"method": "Our DFT code repeated the stable states in r²SCAN as single points on VASP's structures and spins, with its own PAW files and its own energies of the elements. It then searched each for a lower electronic state, with the spin free and the atoms held. The structures, the band edges, any change in a larger supercell and any hydrogen-like estimate are taken from the first calculation, so those aren't checked.", "levels_above_valence_band": {"(+1/0)": {"VASP_eV": 1.79, "dft_eV": 1.85, "difference_as_percent_of_the_gap": 1.6}}, "formation_energy_from_the_elements_in_mid_gap": {"VASP_eV": 1.7, "dft_eV": 1.65, "difference_as_percent": -2.6}, "search_by_charge": {"+1": "It found no state more than 0.05 eV lower.", "0": "It found no state more than 0.05 eV lower."}}}, "HSE06": {"method": {"name": "HSE06 supercell at one k-point, with the atoms relaxed from where r²SCAN left them after a search in PBEsol, and also from where the other hybrid did, and corrected for its size, with r²SCAN's changes of energy in a larger supercell of 160 atoms", "program": "Our DFT code, after the semilocal runs in VASP 6.6.1, with our own scripts for the search, the relaxations and the size correction", "known_error": "As it's run here, against 45 measured levels of 3d metals on a site (19 in Si or Ge), this method was 0.18 eV off on average, or 16% of the gap (101% at worst), where guessing mid-gap is 24% off. Any that it didn't find in the gap (7) count as at its edge. That missed our pass mark, since it often mistook the change from one guest to another. As it's run here, 30 levels of 3d metals were 0.18 eV from measured ones on average, or 21% of their mean depth. Any that it didn't find in the gap (5) count as at its edge. The tests of the method as it's run here weren't blind: the calculation, and our rules for which values count, were refined after results on those cases had been seen, though nothing was fitted to them."}, "values": {"host_band_gap_eV": 3.87, "stable_charges": [1, 0], "transition_levels": [{"charges": "+1/0", "above_valence_band_eV": 1.48, "below_conduction_band_eV": 2.39}]}}, "DD-RSH-CAM": {"method": {"name": "DD-RSH-CAM supercell at one k-point, with the atoms relaxed from where r²SCAN left them after a search in PBEsol, and corrected for its size, with r²SCAN's changes of energy in a larger supercell of 160 atoms", "program": "Our DFT code, after the semilocal runs in VASP 6.6.1, with our own scripts for the search, the relaxations and the size correction", "known_error": "As it's run here, against 42 measured levels of 3d metals on a site (19 in Si or Ge), this method was 0.23 eV off on average, or 19% of the gap (89% at worst), where guessing mid-gap is 24% off. Any that it didn't find in the gap (7) count as at its edge. That missed our pass mark, since it often mistook the change from one guest to another. It gave no value for 3 more. As it's run here, 27 levels of 3d metals were 0.44 eV from measured ones on average, or 51% of their mean depth. We count that as a miss. Any that it didn't find in the gap (7) count as at its edge. It gave no value for 3 more, which may be the harder ones. The tests of the method as it's run here weren't blind: the calculation, and our rules for which values count, were refined after results on those cases had been seen, though nothing was fitted to them."}, "values": {"host_band_gap_eV": 5.73, "stable_charges": null, "transition_levels": [{"charges": "+1/0", "above_valence_band_eV": null, "below_conduction_band_eV": null}]}}}, "formation_energy_from_the_elements_in_mid_gap": {"about": "The guest comes from its element at 0 K, and any atom that it replaces returns to its own, so no compound limits their chemical potentials. The Fermi level is in the middle of HSE06's gap, and each method has its own lowest charge there. The elements have r²SCAN's structures and magnetic orders in each method, but for weak moments and moves worth under 0.05 eV, and any change that r²SCAN found in a larger supercell is added in each. Unless it's noted otherwise, the r²SCAN and rev-vdW-DF2 values are VASP's, shifted by our DFT code's difference from it on single points in r²SCAN. The HSE06 value comes from the same code and supercells as its levels, with no dispersion forces. The rev-vdW-DF2 value comes from single points in VASP on r²SCAN's structures and spins, at each charge within 0.5 eV of the lowest in r²SCAN. HSE06's and rev-vdW-DF2's formation energies haven't been checked against measurements. The charge in mid-gap is 0 in r²SCAN, 0 in HSE06, +1 in rev-vdW-DF2. HSE06's value rests on elemental Ni, and a hybrid is poorly suited to a magnetic metal.", "r²SCAN": {"program": "VASP, shifted towards our DFT code", "charge": 0, "energy_eV": 1.65}, "HSE06": {"program": "our DFT code", "charge": 0, "energy_eV": 0.83, "by_charge_with_fermi_level_at_valence_band_top_eV": {"+1": -0.65, "0": 0.83}}, "rev-vdW-DF2": {"program": "VASP, shifted towards our DFT code", "charge": 1, "energy_eV": 2.22}, "agreement": {"on_the_sign": "they agree", "spread_eV": 1.39, "spread_as_percent_of_the_mean_size": 89}}, "explaining_quantities": {"about": "These are for the first supercell, and the charges that came out stable, except those whose energy is only an estimate. Each functional relaxes from the last one's structure, and stops once it's predicted to gain under 8 meV more (16 in r²SCAN, after its first step), so distances may be a few hundredths of an Å off its own minimum, or still the last one's. One k-point can split bonds that should be equal, by as much as 6% for a soft centre in a narrow gap, and so a splitting of that size doesn't show a real distortion. A guest's move off its site may be false too. Orbitals are Kohn–Sham ones at the supercell's one k-point, which misses the band edges, and count from that functional's own valence-band top with no correction for the cell's charge, so they aren't transition levels. The nearest atoms needn't all be bonded.", "host_band_edges_on_r²SCAN's_structure_with_the_mean_potentials_aligned": {"r²SCAN": {"valence_band_top_eV": 0.0, "conduction_band_bottom_eV": 2.66}, "HSE06": {"valence_band_top_eV": -0.92, "conduction_band_bottom_eV": 2.95}}, "host_static_permittivity_in_r²SCAN_principal_values": [6.5, 6.9, 7.7], "r²SCAN": {"moments_and_shares": "within VASP's atomic spheres", "nearest_atoms_of_the_replaced_atom_Å": {"O": [1.97, 1.98, 1.98, 1.99]}, "by_charge": {"+1": {"no_atom_moved_in_this_functional": true, "nearest_atoms_Å": {"O": [1.88, 1.88, 1.88, 1.9]}, "guest_off_its_site_Å": 0.01, "largest_move_of_a_host_atom_Å": 0.11, "the_cell's_moment_μB": 3, "moment_on_the_guest_μB": 1.95, "highest_filled_orbital": {"eV": -0.11, "percent_on_the_guest": 0}, "lowest_empty_orbital": {"eV": 1.16, "percent_on_the_guest": 69}}, "0": {"nearest_atoms_Å": {"O": [1.98, 1.98, 1.98, 1.99]}, "guest_off_its_site_Å": 0.06, "largest_move_of_a_host_atom_Å": 0.06, "the_cell's_moment_μB": 2, "moment_on_the_guest_μB": 1.68, "highest_filled_orbital": {"eV": 1.18, "percent_on_the_guest": 74}, "lowest_empty_orbital": {"eV": 3.17, "percent_on_the_guest": 88}}}}, "HSE06": {"moments_and_shares": "Hirshfeld's and Voronoi's, in our DFT code", "nearest_atoms_of_the_replaced_atom_Å": {"O": [1.97, 1.98, 1.98, 1.99]}, "by_charge": {"+1": {"nearest_atoms_Å": {"O": [1.85, 1.86, 1.86, 1.87]}, "guest_off_its_site_Å": 0.01, "largest_move_of_a_host_atom_Å": 0.12, "the_cell's_moment_μB": 3, "moment_on_the_guest_μB": 2.12, "highest_filled_orbital": {"eV": -0.09, "percent_on_the_guest": 0}, "lowest_empty_orbital": {"eV": 3.02, "percent_on_the_guest": 68}}, "0": {"nearest_atoms_Å": {"O": [1.98, 1.98, 1.98, 1.99]}, "guest_off_its_site_Å": 0.05, "largest_move_of_a_host_atom_Å": 0.06, "the_cell's_moment_μB": 2, "moment_on_the_guest_μB": 1.76, "highest_filled_orbital": {"eV": 0.7, "percent_on_the_guest": 54}, "lowest_empty_orbital": {"eV": 4.76, "percent_on_the_guest": 2}}}}, "DD-RSH-CAM": {"moments_and_shares": "Hirshfeld's and Voronoi's, in our DFT code", "nearest_atoms_of_the_replaced_atom_Å": {"O": [1.98, 1.98, 1.98, 1.99]}, "by_charge": {"+4": {"is_settled": false, "nearest_atoms_Å": {"O": [1.81, 1.82, 1.82, 1.95]}, "guest_off_its_site_Å": 0.2, "largest_move_of_a_host_atom_Å": 0.44, "the_cell's_moment_μB": 4, "moment_on_the_guest_μB": 2.42, "highest_filled_orbital": {"eV": 0.02, "percent_on_the_guest": 0}, "lowest_empty_orbital": {"eV": 3.88, "percent_on_the_guest": 2}}, "+2": {"is_settled": false, "nearest_atoms_Å": {"O": [1.85, 1.85, 1.85, 1.86]}, "guest_off_its_site_Å": 0.02, "largest_move_of_a_host_atom_Å": 0.4, "the_cell's_moment_μB": 2, "moment_on_the_guest_μB": 2.44, "highest_filled_orbital": {"eV": -0.09, "percent_on_the_guest": 0}, "lowest_empty_orbital": {"eV": 4.11, "percent_on_the_guest": 0}}, "+1": {"is_settled": false, "nearest_atoms_Å": {"O": [1.85, 1.85, 1.85, 1.86]}, "guest_off_its_site_Å": 0.0, "largest_move_of_a_host_atom_Å": 0.14, "the_cell's_moment_μB": 3, "moment_on_the_guest_μB": 2.44, "highest_filled_orbital": {"eV": -0.14, "percent_on_the_guest": 0}, "lowest_empty_orbital": {"eV": 6.23, "percent_on_the_guest": 61}}, "0": {"is_settled": false, "nearest_atoms_Å": {"O": [1.99, 1.99, 2.0, 2.0]}, "guest_off_its_site_Å": 0.03, "largest_move_of_a_host_atom_Å": 0.04, "the_cell's_moment_μB": 2, "moment_on_the_guest_μB": 1.87, "highest_filled_orbital": {"eV": 0.08, "percent_on_the_guest": 26}, "lowest_empty_orbital": {"eV": 6.64, "percent_on_the_guest": 2}}}}}, "structure": {"host": {"relaxed_in": "r²SCAN", "relaxed_by": "our DFT code", "cell": {"a": 3.265, "b": 5.614, "c": 5.153}, "sites": [["Mg", "2a", 0, 0.1706, 0], ["Zn", "2b", 0.5, 0.333, 0.5002], ["O", "2a", 0, 0.1638, 0.6163], ["O", "2b", 0.5, 0.3324, 0.1146]], "starting_structure": "an ordered model of a disordered alloy, made by putting other elements into a structure from the Materials Project or the Crystallography Open Database and relaxing it with the learned potential PET-OMat"}, "defect_in_r²SCAN": {"supercell_vectors_Å": [[-6.529, 5.614, 5.153], [-6.529, 5.614, -5.153], [-6.529, -5.614, 5.153]], "the_16_nearest_atoms_from_the_guest_by_charge_Å": {"+1": [["O", 0.0, 1.8, 0.55], ["O", 1.56, -0.89, 0.56], ["O", -1.56, -0.89, 0.56], ["O", 0.0, 0.01, -1.89], ["O", 0.0, 0.01, 3.15], ["Mg", -1.63, -0.89, 2.58], ["Mg", 1.63, -0.89, 2.58], ["Mg", -1.64, -0.9, -2.58], ["Mg", 1.64, -0.9, -2.58], ["Zn", 0.0, 1.89, 2.59], ["Zn", 0.0, 1.91, -2.59], ["Mg", -1.65, 2.79, -0.01], ["Mg", 1.65, 2.79, -0.01], ["Mg", -1.62, -2.83, -0.02], ["Mg", 1.62, -2.83, -0.02], ["Zn", -3.29, 0.03, -0.02]], "0": [["O", -0.01, 1.9, 0.54], ["O", -1.62, -1.0, 0.54], ["O", 1.61, -1.01, 0.54], ["O", -0.01, -0.05, -1.99], ["O", -0.01, -0.05, 3.1], ["Zn", -0.01, 1.85, 2.53], ["Mg", 1.63, -0.97, 2.52], ["Mg", -1.64, -0.96, 2.52], ["Zn", -0.01, 1.83, -2.61], ["Mg", 1.62, -0.95, -2.6], ["Mg", 1.63, 2.77, -0.05], ["Mg", -1.63, -0.95, -2.6], ["Mg", -1.65, 2.77, -0.06], ["Zn", 3.25, -0.04, -0.04], ["Zn", -3.27, -0.04, -0.04], ["Mg", -1.63, -2.87, -0.05]]}}}, "notes": {"on all the methods": ["Charges from +4 to −2 were calculated, in a supercell of 64 atoms whose images lie 10.0 Å apart. There, at one mean-value k-point, away from Γ, VASP relaxed 61 defect structures with PBEsol, and then, with r²SCAN, the best at each charge that the defect held. A relaxation stops, often at its first step in the second functional, once it is predicted to gain under 4 meV more in the first or 8 meV in the second (16 after its first step), and that gain is counted. One that runs out of steps may have up to 50 meV left. The size correction (after Kumagai and Oba) uses a static permittivity of 6.5 to 7.7 by axis. Of the structures in PBEsol, 8 began from random distortions, at charges of +1 and 0. Where PBEsol left other forms near the best there, the lowest few were relaxed in r²SCAN too. Last, six in PBEsol began from the best structure of a nearby charge. That stage found no clearly lower state that is counted.", "An electron that might trap itself beside it wasn't sought.", "Only the nearest neighbours are listed, so longer bonds may be left out.", "Every value leaves out spin–orbit coupling, which in r²SCAN hardly changes the host's gap.", "The host was relaxed with its symmetry kept. On a coarser k-mesh that both codes took, VASP's gap with the supercell's PAW files differs from our DFT code's in HSE06 by −0.040 eV (−1.0%), and in DD-RSH-CAM by −0.059 eV (−1.0%). The conduction-band bottom is set by our DFT code's gap, so depths below it from VASP's cells would change by as much against VASP's own.", "DD-RSH-CAM's share of exact exchange comes from the electronic permittivity in r²SCAN, and wasn't made self-consistent. Fitted to the screening in the random-phase approximation on r²SCAN's bands, its inverse range is 1.39 Å⁻¹.", "The search can still miss a lower structure. In 91 settled defects of a random sample, twelve further random starting structures at each charge that they held lowered the least energy at some Fermi level by over 0.1 eV in 11, in r²SCAN's first supercell. The median of those falls was 0.4 eV (17% of the gap), and the largest 1.9 eV. Counting unstable charges too, 27 of 424 states fell by over 0.1 eV. This record's values include no such further random structures.", "To scale any error here, 0.1 eV is 2.6% of this crystal's gap in HSE06. The tests and other runs of ours that the methods' notes cite mostly used earlier builds of the programs."], "on r²SCAN": ["Aligned by the mean electrostatic potential, HSE06's valence-band top lies 0.92 eV below r²SCAN's, and its conduction-band bottom 0.29 eV above r²SCAN's, whose gap is 2.66 eV with the supercell's settings. Unless it is said below, a deep level stays put while those edges move, so its depth changes by that edge's shift.", "With r²SCAN, VASP also relaxed the states that are stable or nearly so in a larger supercell, of 160 atoms whose images lie 13.1 Å apart, and corrected them likewise. That changed their energies by −0.01 eV at +1 and +0.01 eV at 0. The results include those changes, while the structures and the relaxation that follows a capture are the first cell's. Any other charge takes the change of the nearest one that was repeated. Counting from the valence-band top, the first cell alone gave (+1/0) at 1.76 eV.", "At a charge of 0, with two unpaired electrons and 87% of the atoms' spin on one Ni, it has 4 O at 1.98 Å, where Zn had 4 O at 1.98 Å. At a charge of +1, with three unpaired electrons and 68% of the atoms' spin on one Ni, it has 4 O at 1.89 Å, where Zn had 4 O at 1.98 Å.", "These energies put the crystal 51 meV per atom above its competing phases of other formulas, so it is taken as level with them, which narrows the chemical potentials' range or fixes them.", "At a charge of +1 the defect can capture an electron from the conduction-band bottom, which frees 2.08 eV. The atoms then move, by 1.3 amu^½ Å in mass-weighted distance, and give 0.95 eV to phonons, so the emission peaks at 1.13 eV. Of that relaxation, 0.33 eV is the correction for the cell's size, mostly for the ions' polarisation beyond it. The motion and its forces are only those within the cell. By the forces that set off that motion, the phonons' mean energy is 66 meV, and so the Huang–Rhys factor is 14. That makes the band 0.59 eV wide at half its height in the cold, and 0.64 eV at 300 K. The two states' parabolas cross 0.34 eV up, which is the classical barrier to capture without light. Any error in HSE06's gap passes into these energies. Stiff modes rule the phonons' mean energy, so the Huang–Rhys factor is a lower bound. This isn't the light of a transition within Ni's own d or f shells, which wasn't calculated. In our tests of an earlier version of this method in GaN, emission peaks were 0.15 to 0.9 eV too low, or 4 to 26% of its gap.", "Where Ni has a partly filled d or f shell, its levels are less sure, since r²SCAN misplaces such a shell. At a charge of +2 a state with two unpaired electrons lay lowest in PBEsol, but had some of its charge in a band. So the one that was kept, with no unpaired electrons, may be an excited state, and that charge more stable than it seems.", "With the Fermi level at the valence-band top, the formation energy is 10.87 eV at a charge of −2. By these runs that charge is never stable, and in a larger cell the defect may not keep it.", "No formation energy is given at a charge of +4 or +2, where the spin that lay lowest in PBEsol had some of its charge in a band, so that the one that was kept may be an excited state.", "O₂ is taken as no richer than at 1000 K and 1 bar, and all else is at 0 K. With the Fermi level less than 0.88 eV above the valence-band top its energy is below zero, so it would form until it had pushed the Fermi level back. No growth is in equilibrium with so unstable a crystal. ", "HSE06 often makes so wide a gap too narrow, by a few tenths of an eV or, in the widest, by over 2 eV, so levels may lie further from one edge or both than is given, and one just inside the true gap may be missed. The edges' error also passes into the formation energies of charged states, and of those with a shallow or localised carrier.", "The chemical potentials rest on energies at 0 K in r²SCAN, by our DFT code, of the elements, the host and any competing phases, each relaxed within its symmetry and searched for lower magnetic states in small cells. Those phases were picked from lists of known and predicted crystals by earlier calculations and learned potentials' estimates, so one may have been missed. Unmeasured cells that seem to be only the host with a little of the guest weren't counted.", "The formation energy depends only on the difference between the two chemical potentials, and other pairs may give the same.", "The potentials depend on a compound of which our lists have no measured structure. If it isn't really so stable, the defect would usually cost less."], "on HSE06": ["Our DFT code then relaxed the perfect cell and ten of the defect's structures in HSE06, on the same lattice. The perfect cell's atoms moved by up to 0.01 Å, which gained 0.01 eV, and the defect's structures were given the same moves beforehand. The valence-band top and the gap of 3.87 eV are HSE06's by our DFT code for the crystal's own cell, whose atoms were relaxed likewise, but on a k-mesh and with its symmetry kept. That hardly changed the gap.", "At each structure's end our DFT code searched for a lower electronic state, with the net spin free. The atoms were held in that search, so it can miss a state that is lower only once they have moved. At a charge of +2 it found a state 0.64 eV lower, with a net moment of 4.0 μB, which isn't counted, since a carrier is in a band or a wide orbital there, which gains too much by exchange with itself in so small a cell.", "At a charge of +4 the defect was also relaxed from the structure and spin that it has in DD-RSH-CAM, which gave no clearly lower state that it holds tightly. At a charge of +2 the defect was also relaxed from the structure and spin that it has in DD-RSH-CAM, which gave no clearly lower state that it holds tightly.", "With r²SCAN, VASP also relaxed the states that are stable or nearly so in a larger supercell, of 160 atoms whose images lie 13.1 Å apart, and corrected them likewise. That changed their energies by −0.01 eV at +1 and +0.01 eV at 0. HSE06 wasn't run in that cell, and its energies at those charges are given the same changes. Any other charge takes the change of the nearest one that was repeated.", "No negative state was found to be stable in the gap.", "Counting from the valence-band top, the study from r²SCAN's energies, in the same gap, has (+1/0) at 1.79 eV.", "At a charge of 0, with two unpaired electrons and 88% of the atoms' spin on one Ni, it has 4 O at 1.98 Å, where Zn had 4 O at 1.98 Å. At a charge of +1, with three unpaired electrons and 71% of the atoms' spin on one Ni, it has 4 O at 1.86 Å, where Zn had 4 O at 1.98 Å.", "In HSE06 some of the charge is in a band at a charge of +4, so that state is left out.", "The defect's own relaxation in HSE06 gained 0.22 eV at +2, 0.02 eV at +1, 0.01 eV at 0, 0.03 eV at −1 and 0.05 eV at −2.", "Of that relaxation, 0.34 eV is the correction for the cell's size, mostly for the ions' polarisation beyond it. The motion and its forces are only those within the cell. By the forces that set off that motion, the phonons' mean energy is 77 meV, and so the Huang–Rhys factor is 15. That makes the band 0.70 eV wide at half its height in the cold, and 0.74 eV at 300 K. The two states' parabolas cross 0.33 eV up, which is the classical barrier to capture without light. Any error in HSE06's gap passes into these energies. Stiff modes rule the phonons' mean energy, so the Huang–Rhys factor is a lower bound. This isn't the light of a transition within Ni's own d or f shells, which wasn't calculated. This hybrid's light, as it's calculated here, wasn't checked against measurement.", "Where Ni has a partly filled d or f shell, its levels are less sure, since its starting structures and spins come from semilocal functionals, and a hybrid too can misplace such a shell.", "HSE06 often makes so wide a gap too narrow, by a few tenths of an eV or, in the widest, by over 2 eV, so levels may lie further from one edge or both than is given, and one just inside the true gap may be missed."], "on DD-RSH-CAM": ["Our DFT code then relaxed the perfect cell and eight of the defect's structures in DD-RSH-CAM, on the same lattice. The perfect cell's atoms moved by up to 0.01 Å, which gained 0.01 eV, and the defect's structures were given the same moves beforehand. The valence-band top and the gap of 5.73 eV are DD-RSH-CAM's by our DFT code for the crystal's own cell, whose atoms were relaxed likewise, but on a k-mesh and with its symmetry kept. That widened the gap by 0.01 eV. DD-RSH-CAM's share of exact exchange falls from 100% at short range to 30% at long range, which is the inverse of the crystal's electronic permittivity, and is half way between at 0.3 Å.", "A charge of +4 isn't counted, since its last carriers may belong to the host, and stay near the defect only in so small a cell. But it may be a real state of the defect.", "At a charge of +2 the last holes include some on the host's atoms, up to 4.8 Å from the guest. Their level of 0.86 eV is hardly deeper, if at all, than that of a hole in the perfect crystal, which we estimate at 1.14 eV. So that charge isn't counted. Whether a charge more positive than +1 is stable isn't known.", "At each structure's end our DFT code searched for a lower electronic state, with the net spin free. The atoms were held in that search, so it can miss a state that is lower only once they have moved. At a charge of +4 the state that counts is that search's, with four unpaired electrons, and lies 5.44 eV below the state with no net spin from which the search began, which is part of its gain on relaxing. At a charge of −2 it found a state 0.28 eV lower, with a net moment of 0.0 μB, which isn't counted, since a carrier is in a band or a wide orbital there, which gains too much by exchange with itself in so small a cell.", "With r²SCAN, VASP also relaxed the states that are stable or nearly so in a larger supercell, of 160 atoms whose images lie 13.1 Å apart, and corrected them likewise. That changed their energies by −0.01 eV at +1 and +0.01 eV at 0. DD-RSH-CAM wasn't run in that cell, and its energies at those charges are given the same changes. Any other charge takes the change of the nearest one that was repeated.", "As the Fermi level rises through the gap, the defect's charge seems to go from +4 to +2, then +1, then 0. (+4/+2) isn't settled: at a charge of +3, a further electron may well be held like the one before it, but this method can't show by how much. Whatever that state's energy, the charges +4 and +2 cross 0.30 eV above the valence-band top and 5.43 eV below the conduction-band bottom. The charge of +2 may not be stable at all, since the state at a charge of +3 may lie lower. (+2/+1) isn't settled, and came out 0.86 eV above the valence-band top and 4.87 eV below the conduction-band bottom. (+1/0) isn't settled, and came out 2.46 eV above the valence-band top and 3.28 eV below the conduction-band bottom. No negative state was found to be stable in the gap.", "Counting from the valence-band top, the study from r²SCAN's energies, in HSE06's gap of 3.9 eV, has (+1/0) at 1.79 eV. That puts (+1/0) 2.08 eV below HSE06's conduction-band bottom.", "At a charge of 0, with two unpaired electrons and 94% of the atoms' spin on one Ni, it has 4 O at 2.00 Å, where Zn had 4 O at 1.98 Å. At a charge of +1, with three unpaired electrons and 81% of the atoms' spin on one Ni, it has 4 O at 1.85 Å, where Zn had 4 O at 1.98 Å. At a charge of +2, with two unpaired electrons and 61% of the atoms' spin on one Ni, it has 4 O at 1.85 Å, where Zn had 4 O at 1.98 Å. At a charge of +4, with four unpaired electrons and 42% of the atoms' spin on one Ni, it has 4 O at 1.81 to 1.95 Å, where Zn had 4 O at 1.98 Å.", "In DD-RSH-CAM some of the charge is in a band at a charge of −1, so that state is left out.", "The defect's own relaxation in DD-RSH-CAM gained 5.80 eV at +4, 0.80 eV at +2, 0.06 eV at +1, 0.01 eV at 0 and 0.18 eV at −2.", "The following capture's numbers are only for information, and aren't settled, since its level isn't. At a charge of +1 the defect can capture an electron from the conduction-band bottom, which frees 3.28 eV. The atoms then move, by 1.4 amu^½ Å in mass-weighted distance, and give 1.37 eV to phonons, so the emission peaks at 1.91 eV. Of that relaxation, 0.36 eV is the correction for the cell's size, mostly for the ions' polarisation beyond it. The motion and its forces are only those within the cell. By the forces that set off that motion, the phonons' mean energy is 80 meV, and so the Huang–Rhys factor is 17. That makes the band 0.78 eV wide at half its height in the cold, and 0.82 eV at 300 K. The two states' parabolas cross 0.66 eV up, which is the classical barrier to capture without light. Any error in DD-RSH-CAM's gap passes into these energies.", "Where Ni has a partly filled d or f shell, its levels are less sure, since its starting structures and spins come from semilocal functionals, and a hybrid too can misplace such a shell.", "In our tests on oxides of Zn, Cd or main-group metals, DD-RSH-CAM's gap was usually wider than the measured one, in nine of them by 0.7 eV on average. So this gap may be too wide, and levels may lie nearer one edge or both than is given.", "The search can miss holes that are trapped on separate anions, and the hybrid was given a further start for them only where its notes say so, on one choice of atoms. So a state with several holes may lie lower than any here, by some tenths of an eV or more, which would move or add levels on the valence band's side.", "No charge more positive than +4 was calculated, though it may reach one, so a level may be missing, and the formation energy too high."]}, "run_times": ["HSE06 single point, with a search for lower states, in our DFT code, 2 runs (64 atoms): 159 to 493 s each on 8 vCPUs (AMD EPYC).", "HSE06 relaxation, with a search for lower states, in our DFT code, 11 runs (64 atoms): 133 to 2,439 s each on 8 vCPUs (AMD EPYC, Intel Xeon).", "HSE06 band edges of the host in our DFT code (8 atoms): 12 s on 16 vCPUs (AMD EPYC).", "HSE06 relaxation of the host's own cell in our DFT code (8 atoms): 16 s on 8 vCPUs (AMD EPYC).", "HSE06 band edges of the host in our DFT code (8 atoms): 24 s on 8 vCPUs (AMD EPYC).", "DD-RSH-CAM single point, with a search for lower states, in our DFT code, 2 runs (64 atoms): 240 to 1,511 s each on 8 vCPUs (AMD EPYC).", "DD-RSH-CAM relaxation, with a search for lower states, in our DFT code, 10 runs (64 atoms): 191 to 5,776 s each on 8 vCPUs (AMD EPYC, Intel Xeon).", "DD-RSH-CAM band edges of the host in our DFT code (8 atoms): 14 s on 16 vCPUs (AMD EPYC).", "DD-RSH-CAM relaxation of the host's own cell in our DFT code (8 atoms): 81 s on 8 vCPUs (Intel Xeon).", "DD-RSH-CAM band edges of the host in our DFT code (8 atoms): 54 s on 8 vCPUs (Intel Xeon).", "HSE06 single point of a reference in our DFT code, 2 runs (1 to 2 atoms): 28 to 104 s each on 8 vCPUs (AMD EPYC).", "r²SCAN single point, with a search for lower states, in our DFT code, 3 runs (64 atoms): 29 to 257 s each on 8 vCPUs (AMD EPYC, Intel Xeon).", "r²SCAN single point of a reference in our DFT code, 2 runs (1 to 2 atoms): 5 to 6 s each on 8 vCPUs (AMD EPYC)."]}